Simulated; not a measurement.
{"title": "Co-reactant's ligand exchange, on hydroxylated monoclinic ZrO₂(001), with 7.5 bridging OH per nm²: first AlMe₂Cl monomer binds at O–H and loses Me as CH₄; and in this step H₂O replaces the grafted group's Me with OH, releasing CH₄", "sort": "co-reactant's ligand exchange", "process": "Steps of this sort occur in a co-reactant's half-cycle of atomic layer deposition. These molecules and this surface are one of many combinations that were calculated for comparison, and need not be a working process.", "equation": "O–AlMeCl* + H₂O → O–AlCl(OH)* + CH₄", "notation": "A star marks what is bound to the surface. The atoms before a grafted atom count the surface's hydrogens that its ligands have taken, and it may be bonded to more. Me is methyl.", "surface": "hydroxylated monoclinic ZrO₂(001), with 7.5 bridging OH per nm², carrying the product of O–H* + AlMe₂Cl → O–AlMeCl* + CH₄. Its Al atom is bonded to two O and one OH of the face's own", "molecules": ["AlMe₂Cl, chlorodimethylaluminium (DMAC)", "H₂O, water", "CH₄, methane"], "series": [{"series": "on several surfaces: first AlMe₂Cl monomer binds at X–H and loses Me as CH₄; and in this step H₂O replaces the grafted group's Me with OH, releasing CH₄", "what_changes": "the surface", "here": "hydroxylated monoclinic ZrO₂(001), with 7.5 bridging OH per nm²"}, {"series": "on hydroxylated monoclinic ZrO₂(001), with 7.5 bridging OH per nm²: first a precursor of Al binds at O–H and loses Me as CH₄; and in this step H₂O replaces the grafted group's Me with OH, releasing CH₄", "what_changes": "the rest of the precursor", "here": "AlMe₂Cl monomer"}], "method": {"slab": "The slab was cut from the bulk crystal, with 4 trilayers, of which the lowest is held. Water was split on it, at places that were sought with the learned potential PET-MAD and ranked in r²SCAN+rVV10. Its back has the same ending, which is held too. The cell has r²SCAN+rVV10's own lattice constants. For this record DFT relaxed all but the 36 held atoms of the slab's 125 (AlZr₃₂CH₁₈O₇₂Cl), in a periodic cell of 10.26 by 10.46 Å at 90° (1.07 nm²) that is 27.5 Å high. Any DFT that went into making the slab beforehand, as for its lattice constants, was done in our DFT code, another plane-wave PAW code.", "dft": "Plane-wave PAW DFT in VASP 6.6.1, with a cutoff of 500 eV, the Γ point alone, Gaussian smearing of 0.01 eV and a dipole correction. Each gas is one molecule in a box, at the same cutoff. The PAW datasets are VASP's Al, C_GW_new, Cl_h, H_GW, O_GW_new and Zr_sv_GW, whose projectors are applied in real space on slabs. Structures were converged on r²SCAN+rVV10's own forces, to 0.03 eV/Å unless a doubt says otherwise, by our optimiser, in which a learned potential only chooses the next point. Each energy is then a single point from a fresh start, with its total moment held at a whole number. Where a closed shell on a slab had orbitals that polarise easily, or a narrow gap, a start with opposed moments was tried too, and a triplet if that won, if the gap was narrow or, in r²SCAN+rVV10, if one atom had filled and empty levels close together. A molecule with a small gap was tried at other total moments. Other methods began from r²SCAN+rVV10's moments, and on a slab kept an open shell's total. The lowest state is given, and that search can miss a lower one. The values in HSE06-D3(BJ), rev-vdW-DF2 and RPBE are such single points on r²SCAN+rVV10's structures, and not those methods' own minima or saddles. RPBE has no dispersion term, so can put a state that dispersion binds, as it does a large adsorbed molecule, far too high. Short launches in RPBE start each run, seed its spins, and print the charges of r²SCAN+rVV10's orbitals, which they then hold still. Their energies and forces, of which VASP can warn, aren't used.", "search": "Paths were searched with the potential PET-MAD (PET-MAD-S 1.6, learned from r²SCAN without spin), with D3(BJ) added. From 2 choices of reacting atoms it relaxed 206 poses with the bonds half made, tried to climb from 22 of them to saddles, and drove the bonds from 20 other starts, and found 27 paths, repeats included. The choices were of these sorts: at the grafted Al, with the molecule's hydrogen going straight to the Me; at the grafted Al, with the molecule's proton passed on by an OH bonded to one Al and two Zr. A second learned potential made 133 further searches for saddles and relaxed 200 poses of the adsorbed gas. 4 of the lowest paths were then tried in DFT. The record gives one that runs downhill from the gas if there is one, and otherwise the lowest, preferring those without side reactions. Each saddle has a negative curvature in DFT, and was followed down on both sides. A lower path, or another reaction altogether, may exist. Any barrier between the gas and the path's start wasn't searched for in DFT.", "zero_point_terms": "They are harmonic, from the vibrations of 13 atoms at and around the reacting bonds, with all the others held. Each is for r²SCAN+rVV10's own states, and needn't suit a method whose value is between others. DFT's are from central differences of 0.03 Å, which soften the turning of an X–H, so that a free H₂'s or HF's reads up to about 200i cm⁻¹. "}, "known_errors": ["This sort of step missed our check against measurements. Against 4 measured apparent activation energies, of silanes with silica's OH and of water with Al–CH₃, with zero-point terms added, r²SCAN+rVV10 was off by 0.27 eV on average (31% of their mean size), and too low in 2. On the same structures the error was 0.26 eV (30%) in HSE06-D3(BJ), 0.28 eV (33%) in rev-vdW-DF2, 0.48 eV (56%) in RPBE. Of 5 differences over 0.3 eV between those cases, r²SCAN+rVV10 had the right sign in 3, and was off by 0.45 eV (55%) on average. One reference was measured in supercritical CO₂, and one is our slope through two measured rates. No barrier of a metal precursor, or on a nitride, was checked. As a rough test of energies, one molecule's ligand exchanges in r²SCAN+rVV10 released this share of a whole cycle's measured heat, which includes the film's condensation: 72% for Al₂O₃. These checks, and any counts of repeated searches, are from calculations in our DFT code, another code. On our DFT code's structures for 81 cases, VASP's barriers and energies differed from that code's by a mean 0.016 eV in r²SCAN+rVV10 (1.4% of their mean size), by 0.009 eV or less in HSE06-D3(BJ) and RPBE (under 1%), and by 0.031 eV in rev-vdW-DF2 (3%). In the 38 quickest of 64 cases that were repeated whole, r²SCAN+rVV10's values differed by a median 0.013 eV (1%). But three of those searches ended with another path or site, and had values up to fourfold, or 1.5 eV, apart.", "In 97 random steps of this kind, searched with one potential, a second search with twice the tries found a path more than 0.1 eV lower, or one with no barrier, in 16, where barriers averaged 0.9 eV. Three slower ones hadn't ended, and neither search can find a mechanism that wasn't among its routes.", "In our DFT code, a finer k-mesh moved barriers and reaction energies by under 0.01 eV on average (under 1%), and by 0.17 eV at most.", "Energies are electronic ones, extrapolated to no smearing, with no zero-point, thermal or entropy terms and no spin–orbit coupling. They hold for this slab and coverage, and the slab's size wasn't varied for this case."], "doubts": ["Some of these results are doubtful; see the notes after them."], "reacting_bonds": {"site_and_mechanism": "at the grafted Al, with the molecule's hydrogen going straight to the Me", "bonds_to_form": ["H127–C121", "Al120–O126"], "bonds_to_break": ["O126–H127", "Al120–C121"]}, "outcome": "One saddle was found on the path.", "values": [{"quantity": "barrier", "definition": "The energy of the saddle less that of the adsorbed complex. The path itself starts 0.73 eV above the latter, and no barrier between those two was calculated.", "eV": {"r²SCAN+rVV10": 1.09, "HSE06-D3(BJ)": 1.16, "rev-vdW-DF2": 1.05, "RPBE": 0.85}, "agreement": "The slab's 3 methods with dispersion span 0.11 eV, or 10% of r²SCAN+rVV10's value.", "zero_point_term_to_add_eV": {"r²SCAN+rVV10": -0.12}}, {"quantity": "saddle's energy from the gas", "definition": "The energy of the saddle less that of the reactants apart. It's negative where the saddle lies below the gas's level.", "eV": {"r²SCAN+rVV10": 0.02, "HSE06-D3(BJ)": 0.2, "rev-vdW-DF2": 0.13, "RPBE": 0.53}, "agreement": "The slab's 3 methods with dispersion agree on the sign, and span 0.18 eV.", "zero_point_term_to_add_eV": {"r²SCAN+rVV10": 0.0}}, {"quantity": "reverse barrier", "definition": "The energy of the saddle less that of the path's end.", "eV": {"r²SCAN+rVV10": 1.91, "HSE06-D3(BJ)": 1.96, "rev-vdW-DF2": 1.86, "RPBE": 1.87}, "agreement": "The slab's 3 methods with dispersion span 0.10 eV, or 5% of r²SCAN+rVV10's value.", "zero_point_term_to_add_eV": {"r²SCAN+rVV10": -0.08}}, {"quantity": "adsorption energy", "definition": "The energy of the adsorbed complex less that of the reactants apart. It's negative where the gas binds, before it reacts. Only places near the reacting sites were searched.", "eV": {"r²SCAN+rVV10": -1.06, "HSE06-D3(BJ)": -0.96, "rev-vdW-DF2": -0.91, "RPBE": -0.32}, "agreement": "The slab's 3 methods with dispersion agree on the sign, and span 0.15 eV, or 14% of r²SCAN+rVV10's value. RPBE, without dispersion, has the same sign as r²SCAN+rVV10.", "zero_point_term_to_add_eV": {"r²SCAN+rVV10": 0.12}}, {"quantity": "reaction energy", "definition": "The energy of the products apart less that of the reactants apart. It's negative where the step releases energy. The surface after was relaxed from this path's end, and may not be in its lowest form.", "eV": {"r²SCAN+rVV10": -1.62, "HSE06-D3(BJ)": -1.47, "rev-vdW-DF2": -1.51, "RPBE": -1.5}, "agreement": "The slab's 3 methods with dispersion agree on the sign, and span 0.15 eV, or 9% of r²SCAN+rVV10's value. RPBE, without dispersion, has the same sign as r²SCAN+rVV10.", "zero_point_term_to_add_eV": {"r²SCAN+rVV10": 0.06}}, {"quantity": "reaction energy to the lowest product found", "definition": "The same equation's energy, to the lowest product of a separate search over sites and conformers, which a learned potential proposed and DFT relaxed. No path to that product was calculated. This case's series take this value. Its route or site, before it relaxed: with the Al set on two O of the face's, in a search over the places beside its anchor. In it O105 is bonded to Al120, Zr97 and Zr93; O113 is bonded to H127, Al120, Zr97 and Zr94; Al120 is bonded to O103, O105, O126, O113 and Cl125; O126 is bonded to H128, Al120 and Zr99; H127 is bonded to O113.", "eV": {"r²SCAN+rVV10": -1.99, "HSE06-D3(BJ)": -1.83, "rev-vdW-DF2": -1.84, "RPBE": -1.89}, "agreement": "The slab's 3 methods with dispersion agree on the sign, and span 0.16 eV, or 8% of r²SCAN+rVV10's value. RPBE, without dispersion, has the same sign as r²SCAN+rVV10."}, {"quantity": "reaction energy before anything leaves", "definition": "The energy of the path's end less that of the reactants apart.", "eV": {"r²SCAN+rVV10": -1.89, "HSE06-D3(BJ)": -1.76, "rev-vdW-DF2": -1.73, "RPBE": -1.34}, "agreement": "The slab's 3 methods with dispersion agree on the sign, and span 0.16 eV, or 8% of r²SCAN+rVV10's value. RPBE, without dispersion, has the same sign as r²SCAN+rVV10.", "zero_point_term_to_add_eV": {"r²SCAN+rVV10": 0.08}}, {"quantity": "desorption energy of what leaves", "definition": "The energy of the products apart less that of the path's end. It includes the surface's relaxation afterwards, and no barrier to it was searched for.", "eV": {"r²SCAN+rVV10": 0.27, "HSE06-D3(BJ)": 0.29, "rev-vdW-DF2": 0.22, "RPBE": -0.16}, "agreement": "The slab's 3 methods with dispersion agree on the sign, and span 0.07 eV, or 26% of r²SCAN+rVV10's value. RPBE, without dispersion, has the opposite sign to r²SCAN+rVV10.", "zero_point_term_to_add_eV": {"r²SCAN+rVV10": -0.02}}], "rate_constants": {"about": "log₁₀ of rates in s⁻¹ over one saddle at one site, by harmonic transition-state theory. Each takes its method's energies, and r²SCAN+rVV10's quantum vibrations of the atoms that the zero-point terms cover, with those under 50 cm⁻¹ raised to that. The spread is that of the methods with dispersion. It isn't the whole error, since tunnelling, other paths, anharmonic motion and the other atoms' entropy are left out. None is given where a barrier is too low for the theory, or from a molecule that the method binds by under 3kT. They haven't been checked against measurements, and aren't rates of growth or etching.", "tables": [{"of": "From the gas over the saddle. It's for a free site and an ideal gas at 1 Torr, and holds while adsorbed molecules mostly desorb again. None is given where they would mostly fill the site.", "rates": [{"celsius": 200, "log10_per_second": {"r²SCAN+rVV10": 1.9, "HSE06-D3(BJ)": 0.1, "rev-vdW-DF2": 0.8, "RPBE": -3.4}, "spread_in_decades": 1.8}, {"celsius": 300, "log10_per_second": {"r²SCAN+rVV10": 2.0, "HSE06-D3(BJ)": 0.5, "rev-vdW-DF2": 1.0, "RPBE": -2.5}, "spread_in_decades": 1.5}, {"celsius": 400, "log10_per_second": {"r²SCAN+rVV10": 2.0, "HSE06-D3(BJ)": 0.7, "rev-vdW-DF2": 1.2, "RPBE": -1.8}, "spread_in_decades": 1.3}]}, {"of": "From the adsorbed complex over the saddle. The molecule can desorb instead, so this doesn't rank gases by how readily they react.", "rates": [{"celsius": 100, "log10_per_second": {"r²SCAN+rVV10": -0.5, "HSE06-D3(BJ)": -1.5, "rev-vdW-DF2": 0.0, "RPBE": 2.7}, "spread_in_decades": 1.5}, {"celsius": 200, "log10_per_second": {"r²SCAN+rVV10": 2.3, "HSE06-D3(BJ)": 1.5, "rev-vdW-DF2": 2.7, "RPBE": 4.8}, "spread_in_decades": 1.2}, {"celsius": 300, "log10_per_second": {"r²SCAN+rVV10": 4.1, "HSE06-D3(BJ)": 3.5, "rev-vdW-DF2": 4.5, "RPBE": 6.2}, "spread_in_decades": 1.0}, {"celsius": 400, "log10_per_second": {"r²SCAN+rVV10": 5.4, "HSE06-D3(BJ)": 4.9, "rev-vdW-DF2": 5.7, "RPBE": 7.2}, "spread_in_decades": 0.8}]}, {"of": "Backwards from the path's end over the saddle. The molecule can desorb instead, so this doesn't rank gases by how readily they react.", "rates": [{"celsius": 100, "log10_per_second": {"r²SCAN+rVV10": -13.9, "HSE06-D3(BJ)": -14.5, "rev-vdW-DF2": -13.2, "RPBE": null}, "spread_in_decades": 1.3}, {"celsius": 200, "log10_per_second": {"r²SCAN+rVV10": -8.8, "HSE06-D3(BJ)": -9.3, "rev-vdW-DF2": -8.2, "RPBE": null}, "spread_in_decades": 1.1}, {"celsius": 300, "log10_per_second": {"r²SCAN+rVV10": -5.4, "HSE06-D3(BJ)": -5.8, "rev-vdW-DF2": -5.0, "RPBE": null}, "spread_in_decades": 0.8}, {"celsius": 400, "log10_per_second": {"r²SCAN+rVV10": -3.1, "HSE06-D3(BJ)": -3.4, "rev-vdW-DF2": -2.7, "RPBE": null}, "spread_in_decades": 0.7}]}]}, "notes": ["HSE06-D3(BJ)'s exact exchange is on VASP's coarser grid (PRECFOCK = Fast). "], "states": {"about": "All of these are r²SCAN+rVV10's, unless a key names another method. An atom's number is its place in the cell, and a bonded neighbour is any atom within about 1.3 times the sum of the covalent radii, which at a saddle can be a mere contact. Energies count from the surface before the step, with any arriving gas far away. An imaginary wavenumber is from DFT's curvature along a direction that the optimiser's model gave, so its size is roughly a lower limit. Stiff vibrations are the harmonic ones above 1300 cm⁻¹, of the atoms around the reacting bonds alone. A slab's gap and edges are those of the whole thin slab at its k-points, surface states and underside included, so they aren't the material's own. Where a molecule has no bound empty level, its LUMO is a state of its box. The dipole is the whole cell's, and is positive where its positive end is on top. Bader's charges are from VASP's smooth valence density, in basins that critic2 found, and in tests lay up to 0.23 e from those of our DFT code (about 6% of Si's, and 10% of H's). ", "in_order": [{"state": "the surface before the step", "is": "a minimum", "lengths_Å": {"Al120–C121": 1.96}, "stiff_vibrations_per_cm": [1436, 1445, 2998, 3071, 3077, 3796], "bonded_neighbours_Å": {"Al120": "O103 1.82, O105 1.83, O113 1.96, C121 1.96, Cl125 2.38", "C121": "H124 1.10, H123 1.10, H122 1.10, Al120 1.96"}, "bader_charges_e": {"Al120": 2.42, "C121": -0.58}, "gap_eV": {"r²SCAN+rVV10": 3.62, "HSE06-D3(BJ)": 4.61}, "band_edges_from_the_vacuum_eV": {"r²SCAN+rVV10": {"highest_filled": -6.78, "lowest_empty": -3.16}, "HSE06-D3(BJ)": {"highest_filled": -7.41, "lowest_empty": -2.8}}, "dipole_e_Å": -0.28}, {"state": "the arriving gas", "is": "a molecule of H₂O", "lengths_Å": {"O126–H127": 0.96}, "stiff_vibrations_per_cm": [1629, 3778, 3882], "bonded_neighbours_Å": {"O126": "H127 0.96, H128 0.96", "H127": "O126 0.96"}, "bader_charges_e": {"O126": -1.25, "H127": 0.62}, "homo_lumo_gap_eV": {"r²SCAN+rVV10": 7.19, "HSE06-D3(BJ)": 7.95}}, {"state": "the adsorbed complex", "is": "a minimum off the path, the lowest that was found with the gas whole, which may lie at another site", "energy_eV": -1.06, "lengths_Å": {"O126–H127": 0.99, "O126–Zr97": 2.36, "H128–Zr97": 2.75}, "bonded_neighbours_Å": {"Zr97": "O92 2.02, O105 2.06, O86 2.10, O102 2.14, O81 2.25, O113 2.25, O126 2.36", "O126": "H128 0.97, H127 0.99, Zr97 2.36", "H127": "O126 0.99", "H128": "O126 0.97"}, "bader_charges_e": {"Zr97": 2.68, "O126": -1.34, "H127": 0.68, "H128": 0.68, "sum over the atoms from the gas": 0.02}, "gap_eV": {"r²SCAN+rVV10": 3.62, "HSE06-D3(BJ)": 4.61}, "dipole_e_Å": -0.17, "other_bonds_since_the_reactants": "Zr97–O126 formed"}, {"state": "the path's start", "is": "a minimum", "energy_eV": -0.34, "lengths_Å": {"H127–C121": 2.61, "Al120–O126": 2.14, "O126–H127": 0.97, "Al120–C121": 2.0}}, {"state": "the saddle", "is": "a saddle", "energy_eV": 0.02, "lengths_Å": {"H127–C121": 1.51, "Al120–O126": 1.94, "O126–H127": 1.16, "Al120–C121": 2.2}, "angles_deg": {"O126–H127–C121": 157, "Al120–C121–H127": 57, "H127–O126–Al120": 68, "C121–Al120–O126": 78}, "imaginary_wavenumber_per_cm": 905, "bonded_neighbours_Å": {"Al120": "H127 1.86, O103 1.87, O105 1.87, O113 1.91, O126 1.94, C121 2.20, Cl125 2.33", "C121": "H123 1.09, H124 1.10, H122 1.10, Al120 2.20", "O126": "H128 0.96, H127 1.16, Al120 1.94", "H127": "O126 1.16, Al120 1.86"}, "bader_charges_e": {"Al120": 2.48, "C121": -0.6, "O126": -1.35, "H127": 0.5}, "gap_eV": {"r²SCAN+rVV10": 3.5, "HSE06-D3(BJ)": 4.47}, "dipole_e_Å": -0.08}, {"state": "the path's end", "is": "a minimum", "energy_eV": -1.89, "lengths_Å": {"H127–C121": 1.09, "Al120–O126": 1.72, "O126–H127": 2.78, "Al120–C121": 4.03}, "bonded_neighbours_Å": {"Al120": "O126 1.72, O103 1.81, O105 1.82, O113 1.93, Cl125 2.33", "C121": "H122 1.09, H123 1.09, H127 1.09, H124 1.09", "O126": "H128 0.96, Al120 1.72", "H127": "C121 1.09"}, "bader_charges_e": {"Al120": 2.48, "C121": 0.04, "O126": -1.45, "H127": -0.03}, "gap_eV": {"r²SCAN+rVV10": 4.14, "HSE06-D3(BJ)": 5.25}, "dipole_e_Å": -0.19}, {"state": "the surface after the step", "is": "a minimum", "lengths_Å": {"Al120–O126": 1.72}, "stiff_vibrations_per_cm": [3786, 3879], "bonded_neighbours_Å": {"Al120": "O126 1.72, O103 1.81, O105 1.82, O113 1.93, Cl125 2.34", "O126": "H128 0.96, Al120 1.72"}, "bader_charges_e": {"Al120": 2.48, "O126": -1.45}, "gap_eV": {"r²SCAN+rVV10": 4.11, "HSE06-D3(BJ)": 5.23}, "band_edges_from_the_vacuum_eV": {"r²SCAN+rVV10": {"highest_filled": -7.26, "lowest_empty": -3.15}, "HSE06-D3(BJ)": {"highest_filled": -8.03, "lowest_empty": -2.8}}, "dipole_e_Å": -0.27}, {"state": "the leaving gas", "is": "a molecule of CH₄", "lengths_Å": {"H127–C121": 1.09}, "bonded_neighbours_Å": {"C121": "H124 1.09, H123 1.09, H127 1.09, H122 1.09", "H127": "C121 1.09"}, "bader_charges_e": {"C121": 0.05, "H127": -0.05}, "homo_lumo_gap_eV": {"r²SCAN+rVV10": 9.67, "HSE06-D3(BJ)": 10.15}}]}, "structures": {"about": "Positions in Å of the reacting groups and the atoms that hold them, with the vacuum along +z. The slab is periodic in its plane, so two bonded atoms may be printed a cell apart. The minima and saddles are r²SCAN+rVV10's.", "the path's start": "O103 0.59 4.42 16.46; O105 2.43 6.44 16.80; O113 2.91 3.97 17.20; Al120 1.56 5.17 17.90; C121 2.51 5.62 19.60; H122 2.20 5.13 20.54; H123 2.40 6.70 19.79; H124 3.59 5.43 19.52; Cl125 -0.32 6.56 18.31; O126 0.43 3.69 18.96; H127 0.61 3.86 19.89; H128 -0.49 3.95 18.81", "the saddle": "O103 0.57 4.39 16.45; O105 2.41 6.43 16.80; O113 2.93 4.00 17.22; Al120 1.54 5.15 17.85; C121 2.66 5.81 19.62; H122 2.57 5.68 20.71; H123 2.45 6.87 19.46; H124 3.72 5.62 19.38; Cl125 -0.30 6.52 18.34; O126 1.00 3.85 19.18; H127 1.71 4.64 19.62; H128 0.12 4.01 19.56", "the path's end": "O103 0.52 4.32 16.50; O105 2.41 6.44 16.83; O113 2.92 3.99 17.16; Al120 1.51 5.16 17.77; C121 4.99 6.75 19.06; H122 6.02 6.52 19.32; H123 4.58 7.51 19.73; H124 4.98 7.13 18.04; Cl125 -0.30 6.54 18.31; O126 1.86 4.69 19.39; H127 4.37 5.85 19.14; H128 1.33 5.04 20.11"}, "notes_on_the_results": {"doubts": ["The path's start lies 0.73 eV above the adsorbed complex. No path up to it was converged, so a higher saddle may lie there. Or a much easier way may start from that complex.", "In the adsorbed complex, from which the barrier counts, the gas is bonded to Zr97 and not to the reacting site. It binds there by 1.06 eV in r²SCAN+rVV10, so much of that value may be its release, and not the reaction's own barrier."]}, "run_times": ["search for the lowest product with the learned potential PET-MAD and D3(BJ), 2 runs (128 to 130 atoms): 226 to 379 s each on 16 vCPUs (Intel Xeon).", "first guesses at the step's saddles with the learned potential PET-MAD and D3(BJ), 2 runs (128 to 130 atoms): 392 to 506 s each on 16 vCPUs (AMD EPYC).", "relaxations with a learned potential, and not DFT, 3 runs (123 to 128 atoms): 16 to 41 s each on one shared H100.", "checks of the proposed structures with the learned potential PET-MAD and D3(BJ), 3 runs (128 to 130 atoms): 48 to 504 s each on 8 vCPUs (AMD EPYC, Intel Xeon).", "r²SCAN+rVV10 relaxation in VASP, with the learned potential PET-MAD choosing the steps, 13 runs (120 to 128 atoms): 276 to 764 s each on 32 vCPUs (AMD EPYC, Intel Xeon).", "r²SCAN+rVV10 single point in VASP, after a rough start in RPBE, 16 runs (120 to 128 atoms): 261 to 718 s each on 32 vCPUs (AMD EPYC, Intel Xeon).", "r²SCAN+rVV10 relaxation of a molecule in VASP, with the learned potential PET-MAD choosing the steps, 4 runs (3 to 10 atoms): 92 to 507 s each on 8 vCPUs (AMD EPYC, Intel Xeon).", "r²SCAN+rVV10 single point of a molecule in VASP, after a rough start in RPBE, 4 runs (3 to 10 atoms): 86 to 121 s each on 8 vCPUs (AMD EPYC, Intel Xeon).", "relaxations with the learned potential PET-MAD and D3(BJ), 2 runs (123 to 125 atoms): 126 to 176 s each on 16 vCPUs (AMD EPYC, Intel Xeon).", "search for the step's paths with the learned potential PET-MAD and D3(BJ) (128 atoms): 4,330 s on 16 vCPUs (AMD EPYC).", "searches for saddles and their ends with a learned potential, and not DFT, 3 runs (128 atoms): 10 to 179 s each on one shared H100.", "turning groups about their bonds, with no energies: 3 s on 4 vCPUs (Intel Xeon).", "r²SCAN+rVV10 search for saddles and their ends in VASP, with the learned potential PET-MAD choosing the steps (128 atoms): 4,333 s on 32 vCPUs (Intel Xeon).", "rev-vdW-DF2 single point in VASP, after a rough start in RPBE, 6 runs (123 to 128 atoms): 178 to 460 s each on 16 vCPUs (AMD EPYC, Intel Xeon).", "RPBE single point in VASP, after a rough start in RPBE, 6 runs (123 to 128 atoms): 168 to 374 s each on 16 vCPUs (AMD EPYC, Intel Xeon).", "HSE06-D3(BJ) single point in VASP, after a rough start in RPBE, 6 runs (123 to 128 atoms): 563 to 1,130 s each on 32 vCPUs (AMD EPYC, Intel Xeon).", "rev-vdW-DF2 single point of a molecule in VASP, after a rough start in RPBE, 2 runs (3 to 5 atoms): 31 to 33 s each on 8 vCPUs (AMD EPYC).", "RPBE single point of a molecule in VASP, after a rough start in RPBE, 2 runs (3 to 5 atoms): 17 to 20 s each on 8 vCPUs (AMD EPYC).", "HSE06-D3(BJ) single point of a molecule in VASP, after a rough start in RPBE, 2 runs (3 to 5 atoms): 25 to 29 s each on 8 vCPUs (AMD EPYC).", "r²SCAN+rVV10 force constants by finite differences in VASP, 5 runs (123 to 128 atoms): 4,990 to 8,431 s each on 32 vCPUs (AMD EPYC, Intel Xeon).", "r²SCAN+rVV10 force constants by finite differences in VASP, 2 runs (3 to 5 atoms): 363 to 693 s each on 8 vCPUs (AMD EPYC)."]}